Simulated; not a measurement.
{"fragment": "C2H2", "formula": "C2H2", "face": "PtSi(011)", "about": "Part of a network of reactions for the thermal atomic layer deposition of PtSi on itself. The slab was cut from the crystal at rev-vdW-DF2's lattice (a = 5.657, b = 3.626, c = 5.967 Å), and is 8.2 Å thick, with its lowest 50% of atoms held and Si outermost. In rev-vdW-DF2 it had the lowest surface energy of 37 endings of 9 low-index faces that aren't polar, each in its smallest cell, at chemical potentials midway between those of the film's equilibria with its two neighbouring solids. In rev-vdW-DF2's tests of this slab with Cl, CO and an adatom, a finer k-mesh than the energies' moved an energy of adsorption by up to 0.02 eV (1.4%), and more held layers by 0.11 eV (9.7%), where the percentages are of those energies' mean size.", "method": "Plane-wave PAW DFT. rev-vdW-DF2 made the structures and vibrations, from starts that learned potentials proposed, and r²SCAN+rVV10, optB88-vdW and RPBE are single points on those structures. optB88-vdW is close kin to rev-vdW-DF2, so their agreement shows little, and RPBE has no dispersion, so it binds large fragments too weakly. A star marks what is adsorbed. Each fragment is alone in its cell on a clean face, where a film that grows is crowded and rough. Energies are electronic, with no zero-point energy unless they say so. The slab is Pt48Si48, with its lowest 48 atoms held, in a cell of 1.58 nm² by 25 Å, with a dipole correction. Its k-mesh is 2×2 shifted for structures and 2×2 shifted for energies, which are extrapolated from a Gaussian smearing of 0.2 eV. Each energy had a search for lower electronic states. rev-vdW-DF2's also tested for a magnet, and the other methods have spin only where it found one. Free molecules and solids were relaxed in rev-vdW-DF2 too, in cells and meshes of their own, and each method has one cutoff for them and the slab. Atoms count as bonded within 1.22 times the sum of their covalent radii plus 0.1 Å, and hollows of different stacking aren't told apart. Wavenumbers are with the slab held still, so by the reduced mass the stretch of a bond to one of its atoms is too low, by up to about half where that atom is much the lighter.", "search": "The learned potential PET-MAD relaxed 40 starts, which were made by docking it at random sites. It then tried 16 changes to the lowest. Another learned potential relaxed 96 more starts. DFT relaxed 2 of the proposed structures.", "known_errors": ["Against 9 binding energies of H, O and small molecules on Ru, Rh and Ir, derived from measurements, the mean absolute error was 0.33 eV (29% of the mean size) in rev-vdW-DF2, 0.49 (43%) in r²SCAN+rVV10, 0.33 (29%) in optB88-vdW and 0.29 (25%) in RPBE. In rev-vdW-DF2, all of them were too strong. RPBE's error is mostly that of NH₃ and two alkanes, which it binds too weakly or not at all. In rev-vdW-DF2, 7 differences between them of over 0.2 eV (0.61 on average) were 25% off, and 100% had the right sign. So rev-vdW-DF2 missed our pass mark (0.2 eV and 25%, with differences under 50% off and 85% right in sign). Trends between faces are barely tested. No measured case had a halogen, a precursor or a large ligand, or was on Mo or a compound.", "A random 75 early fragments were searched again, about three times as hard and from another seed. In rev-vdW-DF2 that found a state over 0.1 eV lower (3% of a mean formation energy) in 6 of them, by at most 0.8 eV. The larger ones among them had had about 50 to 65 starts on PET-MAD, where later ones have 112."], "adsorption_energy_eV": {"reaction": "C2H2(g) → C2H2*", "rev-vdW-DF2": -2.28, "r²SCAN+rVV10": -2.59, "optB88-vdW": -2.25, "RPBE": -1.87, "range": "0.72 eV, 32% of their mean size (0.34 eV without RPBE)", "signs": "agree"}, "formation_energy_eV": {"reaction": "2 CH4(g) → C2H2* + 3 H2(g)", "rev-vdW-DF2": 2.22, "r²SCAN+rVV10": 2.32, "optB88-vdW": 2.18, "RPBE": 2.67, "range": "0.49 eV, 21% of their mean size (0.14 eV without RPBE)", "signs": "agree"}, "desorption": {"about": "Whole, by detailed balance with an ideal gas, assuming that every collision sticks with no barrier, on 15 sites a nm². It may react sooner. The adsorbate's atoms vibrate harmonically on a rigid slab, with imaginary modes and those under 50 cm⁻¹ raised to that, which understates the entropy of what is loosely bound.", "°C": [200, 300, 400], "rev-vdW-DF2_zero_point_change_on_adsorbing_eV": 0.1, "free_energy_of_adsorption_at_10_Pa_eV": {"rev-vdW-DF2": [-1.02, -0.77, -0.52], "r²SCAN+rVV10": [-1.33, -1.08, -0.83], "optB88-vdW": [-0.99, -0.74, -0.49], "RPBE": [-0.61, -0.36, -0.1]}, "log10_rate_constant_per_s": {"rev-vdW-DF2": [-6.7, -2.6, 0.3], "r²SCAN+rVV10": [-10.0, -5.3, -2.1], "optB88-vdW": [-6.4, -2.3, 0.5], "RPBE": [-2.3, 1.0, 3.3], "range": [7.7, 6.3, 5.4], "range_without_RPBE": [3.6, 3.0, 2.6]}}, "in_rev-vdW-DF2": {"bonded": "C to 1 Si (×2)", "bonds_to_the_slab_Å": {"C1–Si(s)": [1.92], "C3–Si(s)": [1.91]}, "own_bonds_Å": {"C1–H2": 1.1, "C1–C3": 1.36, "C3–H4": 1.1}, "bader_charge_e": -1.22, "bader_charges_e": {"C1": -0.66, "H2": 0.05, "C3": -0.67, "H4": 0.05}, "work_function_eV": {"clean": 5.07, "with_it": 4.75}, "largest_move_of_a_slab_atom_Å": 0.21, "wavenumbers_cm-1": "100 305 330 481 617 624 928 1061 1223 1391 3014 3036", "poses_and_their_eV_above_it_on_the_structures_mesh": [["C to 1 Si (×2)", 0.0], ["C to 1 Pt and 1 Si (×2)", 0.03]], "structure_Å": "C1 0.00 0.00 1.63; H2 -0.31 -0.43 2.59; C3 1.01 0.92 1.61; H4 1.52 1.18 2.55; Si(s) -0.71 -0.63 -0.03; Si(s) 1.50 1.74 -0.05"}, "run_times": ["a search for a fragment's poses with the learned potential PET-MAD (100 atoms): 190 s on 16 vCPUs (AMD EPYC).", "relaxations with a learned potential, and not DFT (100 atoms): 11 s on one shared H100.", "rev-vdW-DF2 relaxation of a slab, 3 runs (96 to 100 atoms): 43 to 155 s each on 16 vCPUs (AMD EPYC, Intel Xeon).", "rev-vdW-DF2 single point on a slab, with a search for lower electronic states, 4 runs (96 to 100 atoms): 25 to 320 s each on 16 vCPUs (AMD EPYC).", "r²SCAN+rVV10 single point on a slab, with a search for lower electronic states, 2 runs (96 to 100 atoms): 135 to 137 s each on 16 vCPUs (AMD EPYC).", "optB88-vdW single point on a slab, with a search for lower electronic states, 2 runs (96 to 100 atoms): 42 to 211 s each on 16 vCPUs (AMD EPYC, Intel Xeon).", "RPBE single point on a slab, with a search for lower electronic states, 2 runs (96 to 100 atoms): 25 to 255 s each on 16 vCPUs (AMD EPYC, Intel Xeon).", "rev-vdW-DF2 force constants of an adsorbate by finite differences in the DFT code (100 atoms): 565 s on 16 vCPUs (AMD EPYC)."]}